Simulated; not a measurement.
{"formula": "SnMoO4", "space_group": "Cmmm", "property": "band gap", "method": {"name": "HSE06, without phonons or spin–orbit coupling", "program": "dft", "known_error": "In our one test on a magnet of a 4d or 5d metal HSE06's gap was about 2 eV wider than the measured one, and in 44 magnetic insulators of 3d metals it missed by 0.7 eV on average."}, "notes": ["The least direct gap is taken within one spin.", "HSE06's band edges were sought on its k-mesh, at points where the ground state's bands lie at or near their edges, and where its own levels pointed to a narrower gap. So a place that symmetry doesn't fix is usually taken from those bands, and is only rough.", "HSE06 with spin–orbit coupling isn't set up here for magnets.", "Spin–orbit coupling, which is left out, may change this gap.", "Coordinates of k are in the reciprocal axes of the conventional cell.", "The remaining notes are on the crystal's structure and ground state.", "Without a U, r²SCAN can turn an insulating oxide or halide with moments into a metal.", "r²SCAN can give a metal moments that are too large, or that the real one lacks, and can choose the wrong order."], "caution": "Some of these results are doubtful; see the notes after them.", "structure": {"cell": {"a": 6.681, "b": 6.648, "c": 3.196}, "sites": [["Sn", "2a", 0, 0, 0], ["Mo", "2c", 0.5, 0, 0.5], ["O", "4h", 0.1971, 0, 0.5], ["O", "4i", 0, 0.3108, 0]], "relaxed_in": "r²SCAN", "starting_structure": "a calculated one from the Alexandria database"}, "values": {"band_gap_eV": 1.05, "gap_type": "indirect", "valence_top_at": "near k = (0, 0.33, 0.33)", "conduction_bottom_at": "near k = (0.83, 0.17, 0.42)", "least_direct_gap_eV": 1.38, "least_direct_gap_at": "near k = (0, 0.67, 0.33)", "band_gap_with_spin_orbit_eV": null}, "ground_state": {"method": "r²SCAN", "program": "dft", "energy_above_hull_meV_per_atom": 98, "band_gap_eV": 0.0, "band_gap_with_spin_orbit_eV": 0.0, "magnetic_order": "ferromagnetic", "kind_of_order_is_decided_in_this_method": false}, "notes_on_the_results": {"notes": ["Both edges belong to the majority spin.", "HSE06's state is the lower of two that were found with the d or f orbitals filled differently, by 5 meV per atom.", "HSE06 can hold up moments and open a false gap in a compound of a 4d or 5d metal that is really a metal, as many ruthenates and molybdates are.", "The structure was relaxed as a metal's, since r²SCAN leaves it no gap.", "The remaining notes are on the crystal's structure and ground state.", "Learned potentials relaxed some other structures of this formula and put them higher, and DFT didn't calculate them, so one may still be lower.", "The magnetic order is undecided, since the lowest states are too close to rank with confidence."]}, "run_times": {"this_property": ["HSE06 single point with band energies (6 atoms, 216 k-points, bands at 10 k-points, spin-polarised): 28 s on 16 vCPUs (AMD EPYC).", "PBEsol+U single point, 3 runs (6 atoms, 45 k-points, spin-polarised): 3 to 7 s each on 4 vCPUs, summing to 14 s.", "PBEsol+U search for the lowest filling of the orbitals (6 atoms, 45 k-points, spin-polarised, light settings): 19 s on 4 vCPUs (AMD EPYC).", "PBEsol+U single point, 2 runs (6 atoms, 45 k-points, spin-polarised): 5 to 10 s each on 4 vCPUs (Intel Xeon).", "HSE06 single point with band energies (6 atoms, 216 k-points, bands at 10 k-points, spin-polarised): 3.5 min on 16 vCPUs (AMD EPYC).", "Together these used 67 vCPU-minutes."]}}